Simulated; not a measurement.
{"formula": "C8H8N2", "space_group": "P2_12_12_1", "property": "band gap", "method": {"name": "HSE06, without phonons or spin–orbit coupling, but for the values that name the coupling", "program": "dft", "known_error": ""}, "values": {"band_gap_eV": 3.85, "gap_type": "direct", "valence_top_at": "Γ", "conduction_bottom_at": "Γ", "least_direct_gap_eV": 3.85, "band_gap_with_spin_orbit_eV": 3.85}, "structure": {"cell": {"a": 5.156, "b": 10.479, "c": 11.849}, "sites": [["C", "4a", -0.0037, 0.0328, 0.1587], ["C", "4a", 0.0135, 0.0632, 0.2723], ["C", "4a", 0.0546, 0.2213, 0.7149], ["C", "4a", 0.1112, 0.8009, 0.7209], ["C", "4a", 0.1325, 0.8357, 0.607], ["C", "4a", 0.1618, 0.5065, 0.1404], ["C", "4a", 0.1699, 0.0819, 0.0775], ["C", "4a", 0.2126, 0.1487, 0.3009], ["H", "4a", -0.0016, 0.7985, 0.5447], ["H", "4a", 0.093, 0.4122, 0.1143], ["H", "4a", 0.1567, 0.4684, 0.3684], ["H", "4a", 0.1464, 0.0531, -0.0098], ["H", "4a", 0.2183, 0.1645, 0.7417], ["H", "4a", 0.1831, 0.1935, 0.4787], ["H", "4a", 0.1435, 0.5066, 0.6745], ["H", "4a", 0.1739, 0.5658, 0.0649], ["N", "4a", 0.0133, 0.722, 0.8929], ["N", "4a", 0.2185, 0.8019, 0.9028]], "relaxed_in": "r²SCAN+rVV10", "starting_structure": "a measured one from the Crystallography Open Database"}, "ground_state": {"method": "r²SCAN+rVV10", "program": "dft", "energy_above_hull_meV_per_atom": 180, "band_gap_eV": 3.14, "magnetic_order": "none"}, "notes_on_the_results": {"notes": ["Spin–orbit coupling doesn't change the gap in r²SCAN on this structure, and so is taken not to change HSE06's.", "The remaining notes are on the crystal's structure and ground state.", "Its volume ends 9% smaller than in the measured structure from which it began. The calculation leaves out thermal and zero-point expansion."]}, "run_times": {"this_property": ["HSE06 single point with band energies (72 atoms, 8 k-points, bands at 4 k-points): 25 s on 16 vCPUs (AMD EPYC).", "r²SCAN single point, 2 runs (72 atoms): 14 s (16 k-points) and 27 s (72 k-points) on 16 vCPUs (Intel Xeon).", "r²SCAN single point with band energies, 2 runs (72 atoms, 16 k-points): 11 s (bands at 4 k-points) and 17 s (bands at 51 k-points) on 16 vCPUs.", "r²SCAN+SOC single point with band energies (72 atoms, 16 k-points, with a search for the band edges over many further k-points): 2.1 min on 16 vCPUs (AMD EPYC).", "Together these used 58 vCPU-minutes.", "Of these, the runs added for a study of the band edges with spin–orbit coupling (methods run: r²SCAN, r²SCAN+SOC) used 51 vCPU-minutes.", "A calculation may also rest on runs that weren't added for it."]}}